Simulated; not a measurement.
{"formula": "TaV5Ir2", "space_group": "P-4m2", "property": "Bader charges", "method": {"name": "r²SCAN, with Bader's analysis of the density", "program": "our DFT code", "known_error": "In our tests on over 100 crystals, our DFT code's and VASP's mean charges of an element differed by 0.01 e in the median, and by about 0.3 e at most, in perchlorates, where our DFT code's match a calculation with all the electrons."}, "notes": ["A Bader charge is not an oxidation state: in a salt it's usually smaller, and in an alloy it also counts how the atoms share the space.", "Our own script averages the atoms' charges, and gives any maximum of the density on a bond between two like atoms of a non-metal or metalloid to those atoms.", "Electrons between the atoms, as in an electride, count as an atom's unless the density has a maximum there.", "The values leave out spin–orbit coupling."], "structure": {"cell": {"a": 4.811, "c": 4.871}, "sites": [["Ta", "1a", 0, 0, 0], ["V", "1d", 0, 0, 0.5], ["V", "4k", 0.2513, 0.5, 0.253], ["Ir", "2g", 0, 0.5, 0.7448]], "relaxed_in": "r²SCAN", "starting_structure": "a calculated one from the Open Quantum Materials Database"}, "values": {"mean_charges_e": {"Ta": 0.74, "V": 0.81, "Ir": -2.4}, "mean_basin_volumes_Å3": {"Ta": 14.3, "V": 10.6, "Ir": 22.8}}, "ground_state": {"method": "r²SCAN", "program": "our DFT code", "energy_above_hull_meV_per_atom": 31, "magnetic_order": "none"}, "run_times": {"this_property": ["Our DFT code, r²SCAN single point with Bader charges (8 atoms, 700 k-points): 45 s on 4 vCPUs (AMD EPYC)."]}}